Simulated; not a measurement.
{"formula": "Ti4C2BiS", "space_group": "P-6m2", "property": "orbital make-up of the electronic states", "method": {"name": "r²SCAN, with Löwdin's projections of the states", "program": "our DFT code", "known_error": "In our tests on 61 crystals, our DFT code and VASP agreed within 0.05 eV on a centre and 1 point on a share nine times in ten, but another choice of orbitals often changes a share by 10 to 60% of itself, and typically moves a centre by 0.1 eV, or by 0.3 for an early metal's d and 0.7 for a metal's p."}, "notes": ["Our DFT code projects the states on free atoms' orbitals, made orthogonal by Löwdin's method, and our own script averages over energy, so counts and shares are approximate.", "A shell's centre is the mean energy of the middle 80% of its filled states, over all its element's atoms, and its marks are the means around their 10% and 90% points. Its count includes its share of the bonds, so a formally empty shell has one too.", "Energies are from the Fermi level, and states are counted down to −17 eV. A shell may have gaps between its marks, so its centre is a mean and needn't be a level. Weight in a distant band can pull a mark far out, and the centre too.", "Densities of states are of both spins, and are converged to about 5%, except beside narrow peaks and in dips. Those at the Fermi level are averaged over about 0.1 eV, so beside a steep edge they take in its tail.", "The rest of the states lies in shells that aren't named, such as most elements' outer s, or in no orbital, as between the atoms. Most metals' empty p shells aren't projected on, so their neighbours' counts and shares take in part of that weight.", "These states are calculated without spin–orbit coupling, which would split Bi 6p."], "structure": {"cell": {"a": 3.241, "c": 12.457}, "sites": [["Ti", "2g", 0, 0, 0.3645], ["Ti", "2h", "1/3", "2/3", 0.1913], ["C", "2i", "2/3", "1/3", 0.2746], ["Bi", "1a", 0, 0, 0], ["S", "1d", "1/3", "2/3", 0.5]], "relaxed_in": "r²SCAN", "starting_structure": "a calculated one from the Open Quantum Materials Database"}, "values": {"filled_shells": {"Ti 3d": {"electrons_per_atom": 2.8, "centre_eV": -2.85, "lower_mark_eV": -7.5, "upper_mark_eV": -0.4}, "C 2p": {"electrons_per_atom": 3.4, "centre_eV": -3.68, "lower_mark_eV": -5.2, "upper_mark_eV": -2.8}, "Bi 6s": {"electrons_per_atom": 1.8, "centre_eV": -11.96, "lower_mark_eV": -14.3, "upper_mark_eV": -6.8}, "Bi 6p": {"electrons_per_atom": 3.5, "centre_eV": -4.07, "lower_mark_eV": -8.0, "upper_mark_eV": -1.4}, "S 3p": {"electrons_per_atom": 4.7, "centre_eV": -5.07, "lower_mark_eV": -6.8, "upper_mark_eV": -2.8}}, "states_at_the_fermi_level_per_eV_per_atom": 0.45, "mean_states_per_eV_per_atom_in_ranges_from_the_fermi_level": {"−1.5 to 0 eV": 0.37, "−0.3 to 0 eV": 0.38, "0 to 0.3 eV": 0.66, "0 to 1.5 eV": 0.69}, "shares_at_the_fermi_level_percent": {"Ti 3d": 84, "Bi 6p": 9, "C 2p": 2, "S 3p": 1, "Bi 6s": 1, "the rest": 3}, "states_at_the_fermi_level_per_eV_per_atom_of_its_element": {"Ti 3d": 0.76, "C 2p": 0.036, "Bi 6s": 0.025, "Bi 6p": 0.33, "S 3p": 0.032}}, "ground_state": {"method": "r²SCAN", "program": "our DFT code", "energy_above_hull_meV_per_atom": 35, "magnetic_order": "none"}, "notes_on_the_results": {"notes": ["Within 1.5 eV of the Fermi level the density of states, per eV and atom and averaged over about 0.1 eV, is highest (0.99) at the upper end of that range. Within 1.5 eV of the Fermi level it is lowest (0.31) at −1.25 eV."]}, "run_times": {"this_property": ["Our DFT code, r²SCAN single point with density of states (8 atoms, 507 k-points, 3,174-point k-mesh for the density of states): 49 s on 4 vCPUs (AMD EPYC)."]}}